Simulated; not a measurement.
{"formula": "MnO", "space_group": "Fm-3m", "property": "relaxed structure and ground state", "method": {"name": "PBE0", "program": "dft", "in_general": "The crystal is relaxed with density functional theory in a plane-wave PAW code, using PBE0, a hybrid functional with a quarter of exact exchange, with spin. DFT starts from a learned potential's guess (PET-MAD or PET-OMat) where that lies near the starting structure, and from the starting structure too where the guess goes far. A few collinear magnetic orders are tried wherever a moment survives, and the relaxation keeps the starting symmetry unless such an order lowers it. All this is at 0 K, for perfectly ordered crystals, without zero-point energy, spin–orbit coupling, a Hubbard U or long-range dispersion forces. Here r²SCAN relaxes each crystal first and searches its magnetic orders. PBE0 then relaxes it again on a coarser k-mesh, and its energy is corrected to the usual mesh by the change that r²SCAN shows between the two. In HSE06, where we tested it, that leaves an error of about 2 meV per atom in an insulator, and up to 20 in a metal. Where both functionals give a crystal no moments and a gap of over 0.15 eV, and r²SCAN shows that the coarser mesh displaces its structure, that is corrected in the same way."}, "values": {"volume_Å3_per_atom": 10.86, "density_g_per_cm3": 5.42, "formation_energy_eV_per_atom": -1.912, "band_gap_eV": 3.65, "least_direct_gap_eV": 4.34, "magnetic_order": "antiferromagnetic", "net_spin_moment_μB_per_formula_unit": 0.0, "largest_atomic_spin_moment_μB": 4.25}, "structure": {"cell": {"a": 4.429}, "sites": [["Mn", "4a", 0, 0, 0], ["O", "4b", 0.5, 0.5, 0.5]], "relaxed_in": "PBE0", "starting_structure": "a measured one from the Crystallography Open Database", "before_relaxation": {"space_group": "Fm-3m", "cell": {"a": 4.446}, "sites": [["Mn", "4a", 0, 0, 0], ["O", "4b", 0.5, 0.5, 0.5]]}}, "measured": ["Measured at an unlisted temperature: a = 4.446 Å (Zhang, Physics and Chemistry of Minerals, 1999; COD 9006658). The relaxed volume is 1.1% smaller."], "notes_on_the_results": {"notes": ["Relaxed MnO: space group Fm-3m, 2 atoms in the primitive cell, 10.86 Å³ per atom, 5.42 g/cm³", "Neighbours: Mn has 6 O at 2.21 Å [MnO₆ octahedron]. O has 6 Mn at 2.21 Å. The shortest Mn–Mn distance is 3.13 Å.", "Formation energy: −1.912 eV per atom, from antiferromagnetic δ-Mn (space group Im-3m, not its usual form) and O₂ molecules.", "Magnetism: antiferromagnetic, with no net moment. Spins are opposed in half of the Mn–Mn pairs at 3.13 Å and in all at 4.43 Å. The spins form alternating (111) layers, 2.6 Å apart. The pairs that O bridges at over 140° are Mn–O–Mn at 4.43 Å (180°), all opposed. The moments within atomic spheres, whose radii are about 0.4 of each atom's shortest bond and so grow with it, are Mn ±4.25 μB. r²SCAN searched the magnetic orders from six collinear starts, and its best with opposed spins was then relaxed in PBE0, as were parallel spins. In PBE0 it lies 88 meV per Mn below them. In r²SCAN itself, the best order with opposed spins lies 116 meV per Mn below parallel spins.", "This order strains the crystal by up to 1.6%, which is averaged out in the structure above.", "r²SCAN had relaxed the crystal to 10.74 Å³ per atom.", "Band gap (PBE0): 3.65 eV, indirect. The least direct gap is 4.34 eV. That is in the zone of the magnetic cell, which is twice as large as the crystal's primitive cell and folds its bands. On this structure r²SCAN's gap is 1.67 eV, and its least direct gap is 2.29 eV."]}, "run_times": {"this_calculation": ["r²SCAN single point, 15 runs (spin-polarised): from 1 s (2 atoms, 7×7×7 k-mesh) to 14 s (4 atoms, 512 k-points, light settings) on 4 vCPUs (Intel Xeon), summing to 70 s.", "r²SCAN relaxation, 3 runs (spin-polarised): from 13 s (4 atoms, 196 k-points, 5 steps) to 44 s (2 atoms, 16×16×16 k-mesh, 4 steps) on 4 vCPUs (Intel Xeon), summing to 74 s.", "PBE0 single point, 4 runs (spin-polarised): from 4 s (2 atoms, 6×6×6 k-mesh) to 9 s (4 atoms, 108 k-points) on 16 vCPUs (Intel Xeon), summing to 26 s.", "PBEsol+U single point, 3 runs (spin-polarised): from 1 s (4 atoms, 64 k-points) to 1 s (2 atoms, 5×5×5 k-mesh) on 4 vCPUs (Intel Xeon), summing to 3 s.", "PBEsol+U search for the lowest filling of the orbitals (2 atoms, 5×5×5 k-mesh, spin-polarised, light settings): 1 s on 4 vCPUs (Intel Xeon).", "PBE0 relaxation, 2 runs (spin-polarised, 4 steps): 13 s (2 atoms, 6×6×6 k-mesh) and 26 s (4 atoms, 108 k-points) on 16 vCPUs (Intel Xeon).", "r²SCAN single point with band energies, 2 runs (4 atoms, 864 k-points, spin-polarised): 4 s (bands at 37 k-points) and 5 s (bands at 150 k-points) on 4 vCPUs (Intel Xeon).", "PBE0 single point with band energies (4 atoms, 196 k-points, bands at 4 k-points, spin-polarised): 21 s on 16 vCPUs (Intel Xeon).", "Together these used 33 vCPU-minutes."]}}